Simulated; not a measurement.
{"material": "amorphous Zr₀.₆Sm₀.₄O₁.₈ on 4H-SiC", "family": "amorphous insulators on GaN and silicon carbide", "design": {"channel": "4H-SiC", "host": "Zr", "guest": "Sm", "share": 0.4, "nitrogen": 0}, "what": "one periodic stack of amorphous Zr₀.₆Sm₀.₄O₁.₈ and 4H-SiC(0001), with two interfaces", "formula": "Sm14Zr21C120H24O75Si120", "method": "Quenched from the melt with the learned potential PET-MAD, and partly relaxed in r²SCAN (our DFT code) with the channel's inner planes held. The barriers use this stack's line-up, HSE06 edges for the channel, and dielectric-dependent PBE0 edges for the vibrating glass. The channel is two mirrored halves, whose backs are capped with hydrogen and face each other across a gap.", "check_against_measurements": {"summary": "Barriers for holes were compared with 18 photoemission values from three groups, mostly of simple oxides on GaN. A change of insulator within one group's values was 0.63 eV off, against 1.03 eV for predicting no change, but among the metal oxides alone it was hardly better than predicting no change. Barriers for electrons failed the same check (1.6 eV off, no better than no change), and oxynitrides, the interface's own dipole and the other properties are unchecked.", "properties": {"barrier for holes": {"bar": "missed, with an error in a change of 0.63 eV, where 0.5 was allowed and predicting no change gives 1.03", "least_change_taken_as_resolved": "0.65 eV"}}, "failed": {"barrier for electrons": "an error in a change of 1.63 eV, against a bar of 0.50 and 1.60 for predicting no change"}}, "known_limit": "Against 12 measured cases on GaN and SiC, ten of this method's conduction edges were within about 0.8 eV, as often high as low. MgO's was about 3 eV too low, and that of an oxide of Al and Ti 1.5 eV too high. So a change in the barrier for electrons between insulators was no better than predicting none. Where our DFT code holds a lanthanide's 4f shell in the core, it uses pslibrary's PAW files with an added f projector. That projector was set by agreement with VASP, so a repeat in VASP isn't wholly independent.", "caveats": ["The learned potential treated Sm as Y. DFT has Sm with its 4f shell in the core, so the edges leave out any 4f levels.", "By our own rule, a cell is partly crystallised if its cations' strongest Bragg peak is over half a perfect crystal's. Glassy ones have 0.15 to 0.4 of it, and some lie between.", "The hybrid's gaps of these glasses can miss those of real films by about 2 eV either way. Silica's is 9.9 eV against a measured 8.9 (Afanas'ev and Stesmans, 2000), and MgO's barriers on GaN are 2.3 eV for holes and 0.1 for electrons, against a measured 1.2 and 2.8 (Supardan and colleagues, 2019)."], "quench_ps": 13.8, "partly_crystallised": false, "strongest_bragg_peak_of_the_cations": 0.432, "barriers_ev": {"electrons": 0.323, "holes": 2.292}, "r2scan_gap_at_one_k_point_ev": 2.59, "largest_force_left_ev_angstrom": 0.156, "structure_from_learned_potential": {"lattice_angstrom": [[9.228, 5.328, 0.0], [-9.228, 5.328, 0.0], [0.0, 0.0, 44.871]], "sites_fractional": [["Si", 0.0012, 0.5078, 0.6115], ["Si", 0.1659, 0.8392, 0.6102], ["Si", 0.9988, 0.0021, 0.6118], ["Si", 0.169, 0.3438, 0.6122], ["Si", 0.3357, 0.676, 0.6104], ["Si", 0.3304, 0.1721, 0.612], ["Si", 0.504, 0.5095, 0.6111], ["Si", 0.6637, 0.8424, 0.6096], ["Si", 0.4992, 0.0077, 0.6102], ["Si", 0.6643, 0.3396, 0.6116], ["Si", 0.8337, 0.6751, 0.6111], ["Si", 0.8336, 0.175, 0.6127], ["C", 0.1672, 0.6715, 0.5968], ["C", 0.3325, 0.0065, 0.5969], ["C", 0.1643, 0.1729, 0.598], ["C", 0.3356, 0.5074, 0.5977], ["C", 0.4983, 0.8405, 0.5958], ["C", 0.499, 0.3393, 0.5973], ["C", 0.668, 0.675, 0.5967], ["C", 0.8339, 0.0076, 0.5978], ["C", 0.6679, 0.1739, 0.5976], ["C", 0.8331, 0.5061, 0.598], ["C", 0.9992, 0.8379, 0.5964], ["C", 0.0007, 0.34, 0.5978], ["Si", 0.1666, 0.6672, 0.5547], ["Si", 0.3331, 0.0013, 0.5548], ["Si", 0.1661, 0.1678, 0.5554], ["Si", 0.3335, 0.5008, 0.555], ["Si", 0.4994, 0.8343, 0.5542], ["Si", 0.4997, 0.3342, 0.5551], ["Si", 0.667, 0.6679, 0.5546], ["Si", 0.8338, 0.0018, 0.5551], ["Si", 0.6672, 0.168, 0.5551], ["Si", 0.8333, 0.501, 0.5551], ["Si", 0.9996, 0.8341, 0.5546], ["Si", 1.0, 0.3341, 0.5552], ["C", 0.1667, 0.5, 0.5407], ["C", 0.3333, 0.8333, 0.5407], ["C", 0.1667, 1.0, 0.5407], ["C", 0.3333, 0.3333, 0.5407], ["C", 0.5, 0.6667, 0.5407], ["C", 0.5, 0.1667, 0.5407], ["C", 0.6667, 0.5, 0.5407], ["C", 0.8333, 0.8333, 0.5407], ["C", 0.6667, 1.0, 0.5407], ["C", 0.8333, 0.3333, 0.5407], ["C", 0.0, 0.6667, 0.5407], ["C", 0.0, 0.1667, 0.5407], ["Si", 0.1667, 0.5, 0.4985], ["Si", 0.3333, 0.8333, 0.4985], ["Si", 0.1667, 1.0, 0.4985], ["Si", 0.3333, 0.3333, 0.4985], ["Si", 0.5, 0.6667, 0.4985], ["Si", 0.5, 0.1667, 0.4985], ["Si", 0.6667, 0.5, 0.4985], ["Si", 0.8333, 0.8333, 0.4985], ["Si", 0.6667, 1.0, 0.4985], ["Si", 0.8333, 0.3333, 0.4985], ["Si", 0.0, 0.6667, 0.4985], ["Si", 0.0, 0.1667, 0.4985], ["C", 0.1667, 0.6667, 0.4845], ["C", 0.3333, 0.0, 0.4845], ["C", 0.1667, 0.1667, 0.4845], ["C", 0.3333, 0.5, 0.4845], ["C", 0.5, 0.8333, 0.4845], ["C", 0.5, 0.3333, 0.4845], ["C", 0.6667, 0.6667, 0.4845], ["C", 0.8333, 0.0, 0.4845], ["C", 0.6667, 0.1667, 0.4845], ["C", 0.8333, 0.5, 0.4845], ["C", 0.0, 0.8333, 0.4845], ["C", 0.0, 0.3333, 0.4845], ["Si", 0.1667, 0.6667, 0.4424], ["Si", 0.3333, 0.0, 0.4424], ["Si", 0.1667, 0.1667, 0.4424], ["Si", 0.3333, 0.5, 0.4424], ["Si", 0.5, 0.8333, 0.4424], ["Si", 0.5, 0.3333, 0.4424], ["Si", 0.6667, 0.6667, 0.4424], ["Si", 0.8333, 0.0, 0.4424], ["Si", 0.6667, 0.1667, 0.4424], ["Si", 0.8333, 0.5, 0.4424], ["Si", 0.0, 0.8333, 0.4424], ["Si", 0.0, 0.3333, 0.4424], ["C", 1.0, 0.5, 0.4285], ["C", 0.1667, 0.8333, 0.4285], ["C", 0.0, 0.0, 0.4285], ["C", 0.1667, 0.3333, 0.4285], ["C", 0.3333, 0.6667, 0.4285], ["C", 0.3333, 0.1667, 0.4285], ["C", 0.5, 0.5, 0.4285], ["C", 0.6667, 0.8333, 0.4285], ["C", 0.5, 1.0, 0.4285], ["C", 0.6667, 0.3333, 0.4285], ["C", 0.8333, 0.6667, 0.4285], ["C", 0.8333, 0.1667, 0.4285], ["Si", 1.0, 0.5, 0.3863], ["Si", 0.1667, 0.8333, 0.3863], ["Si", 0.0, 0.0, 0.3863], ["Si", 0.1667, 0.3333, 0.3863], ["Si", 0.3333, 0.6667, 0.3863], ["Si", 0.3333, 0.1667, 0.3863], ["Si", 0.5, 0.5, 0.3863], ["Si", 0.6667, 0.8333, 0.3863], ["Si", 0.5, 1.0, 0.3863], ["Si", 0.6667, 0.3333, 0.3863], ["Si", 0.8333, 0.6667, 0.3863], ["Si", 0.8333, 0.1667, 0.3863], ["C", 0.1667, 0.6667, 0.3722], ["C", 0.3333, 0.0, 0.3722], ["C", 0.1667, 0.1667, 0.3722], ["C", 0.3333, 0.5, 0.3722], ["C", 0.5, 0.8333, 0.3722], ["C", 0.5, 0.3333, 0.3722], ["C", 0.6667, 0.6667, 0.3722], ["C", 0.8333, 0.0, 0.3722], ["C", 0.6667, 0.1667, 0.3722], ["C", 0.8333, 0.5, 0.3722], ["C", 0.0, 0.8333, 0.3722], ["C", 0.0, 0.3333, 0.3722], ["H", 0.1667, 0.6667, 0.3484], ["H", 0.3333, 0.0, 0.3484], ["H", 0.1667, 0.1667, 0.3484], ["H", 0.3333, 0.5, 0.3484], ["H", 0.5, 0.8333, 0.3484], ["H", 0.5, 0.3333, 0.3484], ["H", 0.6667, 0.6667, 0.3484], ["H", 0.8333, 0.0, 0.3484], ["H", 0.6667, 0.1667, 0.3484], ["H", 0.8333, 0.5, 0.3484], ["H", 0.0, 0.8333, 0.3484], ["H", 0.0, 0.3333, 0.3484], ["Si", 1.0, 0.4977, 0.9995], ["Si", 0.1661, 0.8302, 0.0006], ["Si", 0.9994, 0.9974, 0.9988], ["Si", 0.1704, 0.3322, 0.9991], ["Si", 0.3321, 0.6632, 0.0018], ["Si", 0.3304, 0.1624, 0.0006], ["Si", 0.5045, 0.503, 0.9984], ["Si", 0.6645, 0.8349, 0.9996], ["Si", 0.4987, 0.9958, 0.0006], ["Si", 0.6627, 0.3262, 0.9992], ["Si", 0.8356, 0.6629, 0.9992], ["Si", 0.8351, 0.1688, 0.0001], ["C", 0.1641, 0.6641, 0.0144], ["C", 0.3325, 0.9971, 0.0141], ["C", 0.1646, 0.163, 0.0137], ["C", 0.3361, 0.4979, 0.0138], ["C", 0.499, 0.8315, 0.0148], ["C", 0.4987, 0.3317, 0.013], ["C", 0.6704, 0.6686, 0.013], ["C", 0.8346, 0.0006, 0.013], ["C", 0.6658, 0.1635, 0.0141], ["C", 0.8309, 0.4948, 0.013], ["C", 0.9997, 0.8314, 0.0135], ["C", 0.0028, 0.3336, 0.0136], ["Si", 0.1658, 0.6661, 0.0563], ["Si", 0.3332, 0.9995, 0.0563], ["Si", 0.166, 0.166, 0.0559], ["Si", 0.334, 0.4993, 0.0559], ["Si", 0.5001, 0.8332, 0.0565], ["Si", 0.4998, 0.3333, 0.0556], ["Si", 0.6673, 0.667, 0.0555], ["Si", 0.8339, 0.0002, 0.0557], ["Si", 0.6666, 0.1663, 0.0561], ["Si", 0.8327, 0.499, 0.0557], ["Si", 0.9997, 0.8331, 0.0559], ["Si", 0.0007, 0.3336, 0.0558], ["C", 0.1667, 0.5, 0.07], ["C", 0.3333, 0.8333, 0.07], ["C", 0.1667, 1.0, 0.07], ["C", 0.3333, 0.3333, 0.07], ["C", 0.5, 0.6667, 0.07], ["C", 0.5, 0.1667, 0.07], ["C", 0.6667, 0.5, 0.07], ["C", 0.8333, 0.8333, 0.07], ["C", 0.6667, 1.0, 0.07], ["C", 0.8333, 0.3333, 0.07], ["C", 0.0, 0.6667, 0.07], ["C", 0.0, 0.1667, 0.07], ["Si", 0.1667, 0.5, 0.1122], ["Si", 0.3333, 0.8333, 0.1122], ["Si", 0.1667, 1.0, 0.1122], ["Si", 0.3333, 0.3333, 0.1122], ["Si", 0.5, 0.6667, 0.1122], ["Si", 0.5, 0.1667, 0.1122], ["Si", 0.6667, 0.5, 0.1122], ["Si", 0.8333, 0.8333, 0.1122], ["Si", 0.6667, 1.0, 0.1122], ["Si", 0.8333, 0.3333, 0.1122], ["Si", 0.0, 0.6667, 0.1122], ["Si", 0.0, 0.1667, 0.1122], ["C", 0.1667, 0.6667, 0.1263], ["C", 0.3333, 0.0, 0.1263], ["C", 0.1667, 0.1667, 0.1263], ["C", 0.3333, 0.5, 0.1263], ["C", 0.5, 0.8333, 0.1263], ["C", 0.5, 0.3333, 0.1263], ["C", 0.6667, 0.6667, 0.1263], ["C", 0.8333, 0.0, 0.1263], ["C", 0.6667, 0.1667, 0.1263], ["C", 0.8333, 0.5, 0.1263], ["C", 0.0, 0.8333, 0.1263], ["C", 0.0, 0.3333, 0.1263], ["Si", 0.1667, 0.6667, 0.1684], ["Si", 0.3333, 0.0, 0.1684], ["Si", 0.1667, 0.1667, 0.1684], ["Si", 0.3333, 0.5, 0.1684], ["Si", 0.5, 0.8333, 0.1684], ["Si", 0.5, 0.3333, 0.1684], ["Si", 0.6667, 0.6667, 0.1684], ["Si", 0.8333, 0.0, 0.1684], ["Si", 0.6667, 0.1667, 0.1684], ["Si", 0.8333, 0.5, 0.1684], ["Si", 0.0, 0.8333, 0.1684], ["Si", 0.0, 0.3333, 0.1684], ["C", 1.0, 0.5, 0.1822], ["C", 0.1667, 0.8333, 0.1822], ["C", 0.0, 0.0, 0.1822], ["C", 0.1667, 0.3333, 0.1822], ["C", 0.3333, 0.6667, 0.1822], ["C", 0.3333, 0.1667, 0.1822], ["C", 0.5, 0.5, 0.1822], ["C", 0.6667, 0.8333, 0.1822], ["C", 0.5, 1.0, 0.1822], ["C", 0.6667, 0.3333, 0.1822], ["C", 0.8333, 0.6667, 0.1822], ["C", 0.8333, 0.1667, 0.1822], ["Si", 1.0, 0.5, 0.2245], ["Si", 0.1667, 0.8333, 0.2245], ["Si", 0.0, 0.0, 0.2245], ["Si", 0.1667, 0.3333, 0.2245], ["Si", 0.3333, 0.6667, 0.2245], ["Si", 0.3333, 0.1667, 0.2245], ["Si", 0.5, 0.5, 0.2245], ["Si", 0.6667, 0.8333, 0.2245], ["Si", 0.5, 1.0, 0.2245], ["Si", 0.6667, 0.3333, 0.2245], ["Si", 0.8333, 0.6667, 0.2245], ["Si", 0.8333, 0.1667, 0.2245], ["C", 0.1667, 0.6667, 0.2385], ["C", 0.3333, 0.0, 0.2385], ["C", 0.1667, 0.1667, 0.2385], ["C", 0.3333, 0.5, 0.2385], ["C", 0.5, 0.8333, 0.2385], ["C", 0.5, 0.3333, 0.2385], ["C", 0.6667, 0.6667, 0.2385], ["C", 0.8333, 0.0, 0.2385], ["C", 0.6667, 0.1667, 0.2385], ["C", 0.8333, 0.5, 0.2385], ["C", 0.0, 0.8333, 0.2385], ["C", 0.0, 0.3333, 0.2385], ["H", 0.1667, 0.6667, 0.2624], ["H", 0.3333, 0.0, 0.2624], ["H", 0.1667, 0.1667, 0.2624], ["H", 0.3333, 0.5, 0.2624], ["H", 0.5, 0.8333, 0.2624], ["H", 0.5, 0.3333, 0.2624], ["H", 0.6667, 0.6667, 0.2624], ["H", 0.8333, 0.0, 0.2624], ["H", 0.6667, 0.1667, 0.2624], ["H", 0.8333, 0.5, 0.2624], ["H", 0.0, 0.8333, 0.2624], ["H", 0.0, 0.3333, 0.2624], ["Sm", 0.3759, 0.7688, 0.8039], ["O", 0.8325, 0.6876, 0.6483], ["O", 0.8321, 0.62, 0.7874], ["O", 0.1556, 0.8342, 0.6461], ["O", 0.9897, 0.8449, 0.9095], ["Sm", 0.0076, 0.1658, 0.6749], ["Zr", 0.9879, 0.6269, 0.9289], ["O", 0.9996, 0.4999, 0.9625], ["O", 0.1711, 0.5525, 0.8202], ["O", 0.5773, 0.5574, 0.7056], ["O", 0.0804, 0.196, 0.89], ["O", 0.7411, 0.1548, 0.7303], ["Zr", 0.662, 0.4049, 0.869], ["O", 0.8199, 0.1495, 0.907], ["O", 0.3538, 0.5538, 0.7757], ["O", 0.0195, 0.3674, 0.701], ["Zr", 0.0207, 0.7806, 0.6807], ["O", 0.6103, 0.2176, 0.788], ["O", 0.5488, 0.7149, 0.8195], ["O", 0.1432, 0.2588, 0.7733], ["O", 0.3692, 0.9842, 0.8178], ["O", 0.5221, 0.5255, 0.648], ["O", 0.6603, 0.3434, 0.6484], ["O", 0.3257, 0.6649, 0.9661], ["O", 0.2829, 0.447, 0.8562], ["Zr", 0.1829, 0.5446, 0.679], ["O", 0.3586, 0.111, 0.7586], ["O", 0.9589, 0.2094, 0.8333], ["O", 0.0244, 0.6909, 0.8464], ["O", 0.6438, 0.3432, 0.7128], ["O", 0.0732, 0.9604, 0.7719], ["Sm", 0.4817, 0.3298, 0.9342], ["Zr", 0.8944, 0.754, 0.8665], ["Zr", 0.6766, 0.718, 0.675], ["O", 0.2329, 0.7487, 0.6962], ["Sm", 0.9937, 0.05, 0.8035], ["O", 0.4769, 0.2279, 0.8503], ["Zr", 0.6254, 0.6, 0.7986], ["O", 0.3122, 0.2902, 0.7164], ["O", 0.3879, 0.7864, 0.8538], ["Sm", 0.5173, 0.6602, 0.8676], ["O", 0.4994, 0.0063, 0.6467], ["Sm", 0.7718, 0.6087, 0.7357], ["O", 0.4834, 0.4268, 0.8888], ["O", 0.8343, 0.1822, 0.9634], ["Sm", 0.0257, 0.3115, 0.9297], ["O", 0.1619, 0.7221, 0.7779], ["O", 0.6603, 0.8444, 0.9634], ["Sm", 0.2627, 0.8662, 0.74], ["Sm", 0.9654, 0.2759, 0.7475], ["Sm", 0.4693, 0.0153, 0.864], ["O", 0.5657, 0.4703, 0.7603], ["Zr", 0.4077, 0.4845, 0.7369], ["O", 0.687, 0.0719, 0.8482], ["Zr", 0.1545, 0.0972, 0.739], ["O", 0.6214, 0.2649, 0.9044], ["O", 0.9276, 0.3913, 0.7845], ["O", 0.4458, 0.4082, 0.812], ["O", 0.1942, 0.7773, 0.9101], ["Sm", 0.1822, 0.605, 0.8692], ["O", 0.0059, 0.5134, 0.6487], ["Zr", 0.4536, 0.8723, 0.6796], ["O", 0.3399, 0.6858, 0.6477], ["Zr", 0.2488, 0.4073, 0.8092], ["O", 0.3285, 0.18, 0.648], ["Zr", 0.405, 0.1728, 0.8048], ["O", 0.3669, 0.6447, 0.9042], ["O", 0.5222, 0.5095, 0.9622], ["O", 0.1653, 0.831, 0.9632], ["O", 0.7021, 0.6024, 0.8465], ["O", 0.9944, 0.993, 0.6484], ["Zr", 0.8648, 0.0708, 0.87], ["O", 0.1423, 0.9419, 0.7111], ["O", 0.6104, 0.8522, 0.7031], ["O", 0.0005, 0.9856, 0.9611], ["O", 0.8181, 0.0807, 0.7806], ["O", 0.319, 0.1486, 0.9637], ["O", 0.691, 0.76, 0.762], ["O", 0.2982, 0.1312, 0.9045], ["Zr", 0.5701, 0.1785, 0.741], ["O", 0.7971, 0.3882, 0.8392], ["Zr", 0.2816, 0.2623, 0.8699], ["O", 0.6459, 0.8442, 0.646], ["Zr", 0.3716, 0.7898, 0.9311], ["O", 0.9292, 0.5904, 0.7037], ["O", 0.8509, 0.6618, 0.9622], ["Zr", 0.6603, 0.1404, 0.934], ["O", 0.4557, 0.0157, 0.7104], ["O", 0.017, 0.4855, 0.9046], ["O", 0.2171, 0.1829, 0.8271], ["O", 0.1722, 0.3259, 0.9632], ["Sm", 0.4781, 0.3372, 0.6774], ["Zr", 0.164, 0.9854, 0.9344], ["O", 0.8478, 0.7908, 0.7018], ["Zr", 0.6786, 0.9299, 0.7467], ["O", 0.4968, 0.9909, 0.9638], ["Sm", 0.8222, 0.3657, 0.6812], ["O", 0.929, 0.9374, 0.8463], ["O", 0.7345, 0.8316, 0.8883], ["O", 0.4932, 0.9034, 0.762], ["O", 0.8084, 0.5792, 0.8998], ["O", 0.3322, 0.5736, 0.708], ["O", 0.9801, 0.1011, 0.7225], ["Sm", 0.7764, 0.786, 0.9346], ["O", 0.5222, 0.9678, 0.9085], ["Zr", 0.7858, 0.2243, 0.8137], ["Zr", 0.9955, 0.592, 0.8034], ["O", 0.171, 0.3622, 0.6496], ["O", 0.6474, 0.3037, 0.9624], ["O", 0.8414, 0.1885, 0.6499]]}, "structure_after_r2scan": {"lattice_angstrom": [[9.228, 5.328, 0.0], [-9.228, 5.328, 0.0], [0.0, 0.0, 44.871]], "sites_fractional": [["Si", 0.999, 0.5008, 0.6099], ["Si", 0.1642, 0.8333, 0.6093], ["Si", 0.9949, 0.994, 0.6114], ["Si", 0.1691, 0.3427, 0.611], ["Si", 0.3335, 0.6718, 0.6092], ["Si", 0.324, 0.1661, 0.612], ["Si", 0.5029, 0.5034, 0.6111], ["Si", 0.6601, 0.8347, 0.6101], ["Si", 0.499, 0.0015, 0.6113], ["Si", 0.665, 0.3325, 0.6115], ["Si", 0.8331, 0.6697, 0.6107], ["Si", 0.8377, 0.1678, 0.6127], ["C", 0.1649, 0.6667, 0.5959], ["C", 0.3322, 0.0028, 0.5976], ["C", 0.1605, 0.1682, 0.5977], ["C", 0.3367, 0.5047, 0.5969], ["C", 0.4978, 0.8367, 0.5957], ["C", 0.4971, 0.3323, 0.5979], ["C", 0.667, 0.67, 0.5968], ["C", 0.8308, 0.9994, 0.5977], ["C", 0.6687, 0.1676, 0.5982], ["C", 0.8311, 0.501, 0.5976], ["C", 0.9982, 0.8329, 0.5958], ["C", 0.9997, 0.335, 0.5967], ["Si", 0.1662, 0.6664, 0.5542], ["Si", 0.3334, 0.0009, 0.5551], ["Si", 0.1652, 0.1668, 0.5552], ["Si", 0.334, 0.5006, 0.5547], ["Si", 0.4997, 0.8341, 0.5542], ["Si", 0.4992, 0.3327, 0.5553], ["Si", 0.6669, 0.6673, 0.5547], ["Si", 0.833, 0.0001, 0.5551], ["Si", 0.6673, 0.1667, 0.5554], ["Si", 0.8328, 0.5001, 0.5549], ["Si", 0.9993, 0.8332, 0.5543], ["Si", 0.9997, 0.3331, 0.5548], ["C", 0.1667, 0.5, 0.5407], ["C", 0.3333, 0.8333, 0.5407], ["C", 0.1667, 1.0, 0.5407], ["C", 0.3333, 0.3333, 0.5407], ["C", 0.5, 0.6667, 0.5407], ["C", 0.5, 0.1667, 0.5407], ["C", 0.6667, 0.5, 0.5407], ["C", 0.8333, 0.8333, 0.5407], ["C", 0.6667, 1.0, 0.5407], ["C", 0.8333, 0.3333, 0.5407], ["C", 0.0, 0.6667, 0.5407], ["C", 0.0, 0.1667, 0.5407], ["Si", 0.1667, 0.5, 0.4985], ["Si", 0.3333, 0.8333, 0.4985], ["Si", 0.1667, 1.0, 0.4985], ["Si", 0.3333, 0.3333, 0.4985], ["Si", 0.5, 0.6667, 0.4985], ["Si", 0.5, 0.1667, 0.4985], ["Si", 0.6667, 0.5, 0.4985], ["Si", 0.8333, 0.8333, 0.4985], ["Si", 0.6667, 1.0, 0.4985], ["Si", 0.8333, 0.3333, 0.4985], ["Si", 0.0, 0.6667, 0.4985], ["Si", 0.0, 0.1667, 0.4985], ["C", 0.1667, 0.6667, 0.4845], ["C", 0.3333, 0.0, 0.4845], ["C", 0.1667, 0.1667, 0.4845], ["C", 0.3333, 0.5, 0.4845], ["C", 0.5, 0.8333, 0.4845], ["C", 0.5, 0.3333, 0.4845], ["C", 0.6667, 0.6667, 0.4845], ["C", 0.8333, 0.0, 0.4845], ["C", 0.6667, 0.1667, 0.4845], ["C", 0.8333, 0.5, 0.4845], ["C", 0.0, 0.8333, 0.4845], ["C", 0.0, 0.3333, 0.4845], ["Si", 0.1667, 0.6667, 0.4424], ["Si", 0.3333, 0.0, 0.4424], ["Si", 0.1667, 0.1667, 0.4424], ["Si", 0.3333, 0.5, 0.4424], ["Si", 0.5, 0.8333, 0.4424], ["Si", 0.5, 0.3333, 0.4424], ["Si", 0.6667, 0.6667, 0.4424], ["Si", 0.8333, 0.0, 0.4424], ["Si", 0.6667, 0.1667, 0.4424], ["Si", 0.8333, 0.5, 0.4424], ["Si", 0.0, 0.8333, 0.4424], ["Si", 0.0, 0.3333, 0.4424], ["C", 1.0, 0.5, 0.4285], ["C", 0.1667, 0.8333, 0.4285], ["C", 0.0, 0.0, 0.4285], ["C", 0.1667, 0.3333, 0.4285], ["C", 0.3333, 0.6667, 0.4285], ["C", 0.3333, 0.1667, 0.4285], ["C", 0.5, 0.5, 0.4285], ["C", 0.6667, 0.8333, 0.4285], ["C", 0.5, 1.0, 0.4285], ["C", 0.6667, 0.3333, 0.4285], ["C", 0.8333, 0.6667, 0.4285], ["C", 0.8333, 0.1667, 0.4285], ["Si", 1.0, 0.5, 0.3863], ["Si", 0.1667, 0.8333, 0.3863], ["Si", 0.0, 0.0, 0.3863], ["Si", 0.1667, 0.3333, 0.3863], ["Si", 0.3333, 0.6667, 0.3863], ["Si", 0.3333, 0.1667, 0.3863], ["Si", 0.5, 0.5, 0.3863], ["Si", 0.6667, 0.8333, 0.3863], ["Si", 0.5, 1.0, 0.3863], ["Si", 0.6667, 0.3333, 0.3863], ["Si", 0.8333, 0.6667, 0.3863], ["Si", 0.8333, 0.1667, 0.3863], ["C", 0.1667, 0.6667, 0.3722], ["C", 0.3333, 0.0, 0.3722], ["C", 0.1667, 0.1667, 0.3722], ["C", 0.3333, 0.5, 0.3722], ["C", 0.5, 0.8333, 0.3722], ["C", 0.5, 0.3333, 0.3722], ["C", 0.6667, 0.6667, 0.3722], ["C", 0.8333, 0.0, 0.3722], ["C", 0.6667, 0.1667, 0.3722], ["C", 0.8333, 0.5, 0.3722], ["C", 0.0, 0.8333, 0.3722], ["C", 0.0, 0.3333, 0.3722], ["H", 0.1667, 0.6667, 0.3484], ["H", 0.3333, 0.0, 0.3484], ["H", 0.1667, 0.1667, 0.3484], ["H", 0.3333, 0.5, 0.3484], ["H", 0.5, 0.8333, 0.3484], ["H", 0.5, 0.3333, 0.3484], ["H", 0.6667, 0.6667, 0.3484], ["H", 0.8333, 0.0, 0.3484], ["H", 0.6667, 0.1667, 0.3484], ["H", 0.8333, 0.5, 0.3484], ["H", 0.0, 0.8333, 0.3484], ["H", 0.0, 0.3333, 0.3484], ["Si", 0.0016, 0.4978, 0.9997], ["Si", 0.1666, 0.8301, 0.0004], ["Si", 0.0002, 0.9981, 0.9993], ["Si", 0.1738, 0.3322, 0.9995], ["Si", 0.3331, 0.6632, 0.0019], ["Si", 0.3294, 0.1606, 0.0006], ["Si", 0.5069, 0.5052, 0.9981], ["Si", 0.6654, 0.8364, 0.9999], ["Si", 0.4983, 0.9949, 0.0006], ["Si", 0.6647, 0.3254, 0.9988], ["Si", 0.8377, 0.6626, 0.9999], ["Si", 0.8355, 0.1678, 0.0004], ["C", 0.1655, 0.6645, 0.0144], ["C", 0.333, 0.9968, 0.0141], ["C", 0.1658, 0.163, 0.0142], ["C", 0.3384, 0.4989, 0.014], ["C", 0.4991, 0.8313, 0.015], ["C", 0.4996, 0.3318, 0.0121], ["C", 0.672, 0.6695, 0.0129], ["C", 0.8352, 0.0006, 0.0134], ["C", 0.666, 0.1627, 0.0141], ["C", 0.8318, 0.4939, 0.0132], ["C", 0.0009, 0.8316, 0.0137], ["C", 0.0044, 0.3332, 0.0134], ["Si", 0.166, 0.6662, 0.0563], ["Si", 0.333, 0.9991, 0.0562], ["Si", 0.1661, 0.1658, 0.0561], ["Si", 0.3346, 0.4995, 0.0559], ["Si", 0.5001, 0.8332, 0.0565], ["Si", 0.4998, 0.3333, 0.0553], ["Si", 0.6675, 0.6672, 0.0556], ["Si", 0.8339, 0.0002, 0.0558], ["Si", 0.6664, 0.166, 0.0561], ["Si", 0.8327, 0.4984, 0.0557], ["Si", 0.0001, 0.8332, 0.056], ["Si", 0.001, 0.3335, 0.0558], ["C", 0.1667, 0.5, 0.07], ["C", 0.3333, 0.8333, 0.07], ["C", 0.1667, 1.0, 0.07], ["C", 0.3333, 0.3333, 0.07], ["C", 0.5, 0.6667, 0.07], ["C", 0.5, 0.1667, 0.07], ["C", 0.6667, 0.5, 0.07], ["C", 0.8333, 0.8333, 0.07], ["C", 0.6667, 1.0, 0.07], ["C", 0.8333, 0.3333, 0.07], ["C", 0.0, 0.6667, 0.07], ["C", 0.0, 0.1667, 0.07], ["Si", 0.1667, 0.5, 0.1122], ["Si", 0.3333, 0.8333, 0.1122], ["Si", 0.1667, 1.0, 0.1122], ["Si", 0.3333, 0.3333, 0.1122], ["Si", 0.5, 0.6667, 0.1122], ["Si", 0.5, 0.1667, 0.1122], ["Si", 0.6667, 0.5, 0.1122], ["Si", 0.8333, 0.8333, 0.1122], ["Si", 0.6667, 1.0, 0.1122], ["Si", 0.8333, 0.3333, 0.1122], ["Si", 0.0, 0.6667, 0.1122], ["Si", 0.0, 0.1667, 0.1122], ["C", 0.1667, 0.6667, 0.1263], ["C", 0.3333, 0.0, 0.1263], ["C", 0.1667, 0.1667, 0.1263], ["C", 0.3333, 0.5, 0.1263], ["C", 0.5, 0.8333, 0.1263], ["C", 0.5, 0.3333, 0.1263], ["C", 0.6667, 0.6667, 0.1263], ["C", 0.8333, 0.0, 0.1263], ["C", 0.6667, 0.1667, 0.1263], ["C", 0.8333, 0.5, 0.1263], ["C", 0.0, 0.8333, 0.1263], ["C", 0.0, 0.3333, 0.1263], ["Si", 0.1667, 0.6667, 0.1684], ["Si", 0.3333, 0.0, 0.1684], ["Si", 0.1667, 0.1667, 0.1684], ["Si", 0.3333, 0.5, 0.1684], ["Si", 0.5, 0.8333, 0.1684], ["Si", 0.5, 0.3333, 0.1684], ["Si", 0.6667, 0.6667, 0.1684], ["Si", 0.8333, 0.0, 0.1684], ["Si", 0.6667, 0.1667, 0.1684], ["Si", 0.8333, 0.5, 0.1684], ["Si", 0.0, 0.8333, 0.1684], ["Si", 0.0, 0.3333, 0.1684], ["C", 1.0, 0.5, 0.1822], ["C", 0.1667, 0.8333, 0.1822], ["C", 0.0, 0.0, 0.1822], ["C", 0.1667, 0.3333, 0.1822], ["C", 0.3333, 0.6667, 0.1822], ["C", 0.3333, 0.1667, 0.1822], ["C", 0.5, 0.5, 0.1822], ["C", 0.6667, 0.8333, 0.1822], ["C", 0.5, 1.0, 0.1822], ["C", 0.6667, 0.3333, 0.1822], ["C", 0.8333, 0.6667, 0.1822], ["C", 0.8333, 0.1667, 0.1822], ["Si", 1.0, 0.5, 0.2245], ["Si", 0.1667, 0.8333, 0.2245], ["Si", 0.0, 0.0, 0.2245], ["Si", 0.1667, 0.3333, 0.2245], ["Si", 0.3333, 0.6667, 0.2245], ["Si", 0.3333, 0.1667, 0.2245], ["Si", 0.5, 0.5, 0.2245], ["Si", 0.6667, 0.8333, 0.2245], ["Si", 0.5, 1.0, 0.2245], ["Si", 0.6667, 0.3333, 0.2245], ["Si", 0.8333, 0.6667, 0.2245], ["Si", 0.8333, 0.1667, 0.2245], ["C", 0.1667, 0.6667, 0.2385], ["C", 0.3333, 0.0, 0.2385], ["C", 0.1667, 0.1667, 0.2385], ["C", 0.3333, 0.5, 0.2385], ["C", 0.5, 0.8333, 0.2385], ["C", 0.5, 0.3333, 0.2385], ["C", 0.6667, 0.6667, 0.2385], ["C", 0.8333, 0.0, 0.2385], ["C", 0.6667, 0.1667, 0.2385], ["C", 0.8333, 0.5, 0.2385], ["C", 0.0, 0.8333, 0.2385], ["C", 0.0, 0.3333, 0.2385], ["H", 0.1667, 0.6667, 0.2624], ["H", 0.3333, 0.0, 0.2624], ["H", 0.1667, 0.1667, 0.2624], ["H", 0.3333, 0.5, 0.2624], ["H", 0.5, 0.8333, 0.2624], ["H", 0.5, 0.3333, 0.2624], ["H", 0.6667, 0.6667, 0.2624], ["H", 0.8333, 0.0, 0.2624], ["H", 0.6667, 0.1667, 0.2624], ["H", 0.8333, 0.5, 0.2624], ["H", 0.0, 0.8333, 0.2624], ["H", 0.0, 0.3333, 0.2624], ["Sm", 0.3726, 0.7734, 0.8017], ["O", 0.8335, 0.6796, 0.6481], ["O", 0.8259, 0.5986, 0.7841], ["O", 0.1508, 0.8228, 0.6451], ["O", 0.9809, 0.8264, 0.9114], ["Sm", 0.0664, 0.1679, 0.6758], ["Zr", 0.9844, 0.6234, 0.9294], ["O", 0.0036, 0.5005, 0.9628], ["O", 0.1674, 0.5461, 0.8182], ["O", 0.5806, 0.5275, 0.7023], ["O", 0.0832, 0.1923, 0.8909], ["O", 0.7714, 0.1589, 0.7268], ["Zr", 0.6672, 0.3993, 0.8684], ["O", 0.8187, 0.1401, 0.9073], ["O", 0.2867, 0.5146, 0.7644], ["O", 0.0513, 0.368, 0.7004], ["Zr", 0.0238, 0.7753, 0.6798], ["O", 0.6129, 0.2045, 0.7888], ["O", 0.4802, 0.6389, 0.8145], ["O", 0.1534, 0.2407, 0.7754], ["O", 0.3641, 0.9781, 0.8169], ["O", 0.5229, 0.5124, 0.6476], ["O", 0.6652, 0.3288, 0.6484], ["O", 0.3264, 0.6604, 0.9662], ["O", 0.285, 0.4371, 0.8536], ["Zr", 0.1709, 0.5506, 0.6761], ["O", 0.3802, 0.1236, 0.7548], ["O", 0.9555, 0.1971, 0.8351], ["O", 0.0196, 0.6874, 0.8465], ["O", 0.6486, 0.3214, 0.7163], ["O", 0.1126, 0.9608, 0.7724], ["Sm", 0.4799, 0.3226, 0.9341], ["Zr", 0.8919, 0.7507, 0.8682], ["Zr", 0.6783, 0.7018, 0.675], ["O", 0.2306, 0.7502, 0.695], ["Sm", 0.9877, 0.0308, 0.8027], ["O", 0.4879, 0.2348, 0.8474], ["Zr", 0.6515, 0.6215, 0.7968], ["O", 0.2925, 0.2966, 0.7135], ["O", 0.3892, 0.7792, 0.8527], ["Sm", 0.5093, 0.6493, 0.8665], ["O", 0.5003, 0.9939, 0.6478], ["Sm", 0.7727, 0.5623, 0.7328], ["O", 0.48, 0.4176, 0.888], ["O", 0.8336, 0.1786, 0.9637], ["Sm", 0.0288, 0.3103, 0.9308], ["O", 0.1554, 0.7137, 0.7764], ["O", 0.6589, 0.8478, 0.9637], ["Sm", 0.2543, 0.8677, 0.7386], ["Sm", 0.0078, 0.3063, 0.7499], ["Sm", 0.4632, 0.0141, 0.8654], ["O", 0.5848, 0.5898, 0.7548], ["Zr", 0.4038, 0.5068, 0.7296], ["O", 0.6833, 0.0592, 0.8476], ["Zr", 0.1681, 0.1052, 0.7411], ["O", 0.6162, 0.2469, 0.9025], ["O", 0.9175, 0.3921, 0.7839], ["O", 0.4655, 0.3984, 0.7986], ["O", 0.1911, 0.7644, 0.9095], ["Sm", 0.172, 0.5901, 0.8684], ["O", 0.0028, 0.5, 0.6469], ["Zr", 0.4659, 0.852, 0.6801], ["O", 0.3323, 0.6841, 0.6458], ["Zr", 0.2841, 0.4175, 0.8064], ["O", 0.3032, 0.1695, 0.6482], ["Zr", 0.4076, 0.1702, 0.8027], ["O", 0.3597, 0.6303, 0.9049], ["O", 0.5334, 0.5205, 0.9615], ["O", 0.1643, 0.8295, 0.9628], ["O", 0.7026, 0.6018, 0.845], ["O", 0.9868, 0.9751, 0.6478], ["Zr", 0.8631, 0.0624, 0.8706], ["O", 0.1435, 0.9558, 0.708], ["O", 0.6363, 0.8465, 0.705], ["O", 0.0041, 0.9915, 0.9621], ["O", 0.8404, 0.1118, 0.7803], ["O", 0.3145, 0.1413, 0.9637], ["O", 0.7672, 0.838, 0.7809], ["O", 0.2933, 0.1137, 0.9029], ["Zr", 0.5859, 0.1429, 0.7435], ["O", 0.809, 0.3891, 0.8401], ["Zr", 0.2765, 0.252, 0.8695], ["O", 0.6362, 0.8262, 0.6468], ["Zr", 0.3667, 0.782, 0.9313], ["O", 0.9493, 0.5744, 0.7006], ["O", 0.853, 0.6577, 0.963], ["Zr", 0.6601, 0.1298, 0.9342], ["O", 0.467, 0.999, 0.7099], ["O", 0.0003, 0.4767, 0.9046], ["O", 0.234, 0.1889, 0.8264], ["O", 0.1865, 0.3281, 0.9637], ["Sm", 0.4816, 0.3118, 0.6778], ["Zr", 0.1541, 0.9817, 0.9352], ["O", 0.847, 0.7628, 0.7036], ["Zr", 0.7354, 0.948, 0.7457], ["O", 0.4933, 0.9879, 0.9637], ["Sm", 0.8213, 0.319, 0.6822], ["O", 0.949, 0.9402, 0.8493], ["O", 0.7352, 0.8225, 0.8869], ["O", 0.5421, 0.927, 0.7611], ["O", 0.7932, 0.567, 0.9007], ["O", 0.3723, 0.6162, 0.6983], ["O", 0.9736, 0.0814, 0.7281], ["Sm", 0.7341, 0.7398, 0.9348], ["O", 0.5263, 0.9519, 0.9091], ["Zr", 0.7916, 0.2186, 0.8142], ["Zr", 0.9964, 0.5854, 0.804], ["O", 0.1773, 0.3685, 0.6476], ["O", 0.6522, 0.3013, 0.9619], ["O", 0.8601, 0.1749, 0.6494]]}, "definitions": "The barrier for holes is the channel's valence edge less the insulator's, and that for electrons is the insulator's conduction edge less the channel's. By our own rule, the glass's valence edge passes over one filled level for every 20 anions, which in oxides usually puts it 0.2 to 0.7 eV under the highest, and with nitrogen can put it further. Its conduction edge passes over up to as many empty levels that are spread over fewer than ten atoms.", "run_times": ["r²SCAN and HSE06 on the channel's crystal in our DFT code (8 atoms): 8 s on 16 vCPUs (Intel Xeon).", "melt, quench and vibrations of the glass with PET-MAD, 6 runs (98 atoms): 1,006 to 2,335 s each on 4 vCPUs (AMD EPYC, Intel Xeon).", "r²SCAN relaxation of the glass in our DFT code, 6 runs (98 atoms): 217 to 814 s each on 16 vCPUs (Intel Xeon).", "levels of the glass in our DFT code, once with HSE06 and twice with dielectric-dependent PBE0, 6 runs (98 atoms): 356 to 635 s each on 16 vCPUs (Intel Xeon).", "melt and quench of the insulator on the channel with PET-MAD, 10 runs (278 atoms): 809 to 1,934 s each on 16 vCPUs (AMD EPYC, Intel Xeon).", "r²SCAN relaxation of the stack in our DFT code, 10 runs (374 atoms): 261 to 964 s each on 16 vCPUs (Intel Xeon)."]}